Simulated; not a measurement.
{"series": "added I, on bare Al(111)", "what_changes": "the coverage", "about": "These values are gathered from the members' own records, and the series may have further members that aren't given here. A pair of members is compared in the methods that have both. The methods disagree on it if two put it in opposite orders, each by more than any stated margin, and it's otherwise too close to tell if one is within that margin. Signs are counted likewise. A percentage is null where the mean size is within the margin. Agreement between methods doesn't show that they're right.", "quantities": [{"quantity": "the mean energy of 1/2 I₂(g) → I(surface), in eV", "methods_and_checks": ["r²SCAN+rVV10, on the lowest structures that a search on learned potentials and DFT's relaxations found. A mean or a change counts from the starting surface. RPBE and rev-vdW-DF2 are single points on the r²SCAN+rVV10 structures and lattice, and of those only rev-vdW-DF2 has dispersion. The cell keeps the untreated lattice, so a modified layer can be strained. Energies have no zero-point, thermal or spin–orbit terms, and none is a barrier. Against measurements, r²SCAN+rVV10 overbound atoms on metals by a mean 12% of their bonds (28% for halogens), where RPBE erred by 5%, and its shifts of levels were off by 38%. Both missed our marks."], "members": [{"member": "1.2 per nm², or 1/12 for each (1×1) cell of the unreconstructed face", "note": "The added atoms lie on the surface, and break none of its back bonds.", "r²SCAN+rVV10": -1.46, "RPBE": -1.03, "rev-vdW-DF2": -1.39}, {"member": "3.6 per nm², or 1/4 for each (1×1) cell of the unreconstructed face", "note": "The added atoms lie on the surface, and break none of its back bonds.", "r²SCAN+rVV10": -1.47, "RPBE": -1.02, "rev-vdW-DF2": -1.4}, {"member": "4.8 per nm², or 1/3 for each (1×1) cell of the unreconstructed face", "note": "The added atoms lie on the surface, and break none of its back bonds.", "r²SCAN+rVV10": -1.46, "RPBE": -0.97, "rev-vdW-DF2": -1.39}, {"member": "7.3 per nm², or 1/2 for each (1×1) cell of the unreconstructed face", "note": "Back bonds broken in the cell: 9. Added atoms that lie beneath a neighbour: 2. Atoms other than H, N, O, S and halogens that lie over 1.2 Å from the starting places that they best match: 1 Al (up to 6.3 Å; 1 lifted by over 1.5 Å, and at most 4.4).", "r²SCAN+rVV10": -1.39, "RPBE": -0.96, "rev-vdW-DF2": -1.32}, {"member": "10.9 per nm², or 3/4 for each (1×1) cell of the unreconstructed face", "note": "Back bonds broken in the cell: 23. Added atoms that lie beneath a neighbour: 1. Atoms other than H, N, O, S and halogens that lie over 1.2 Å from the starting places that they best match: 3 Al (up to 6.6 Å; 3 lifted by over 1.5 Å, and at most 6.3). New bonds among the surface's own atoms: 2 Al–Al. Its own record lists a doubt.", "r²SCAN+rVV10": -1.35, "RPBE": -0.88, "rev-vdW-DF2": -1.3}], "agreement": {"margin": 0.03, "all methods": {"on_each_member's_sign": {"agree": 5, "disagree": 0}, "on_each_pair's_order": {"agree": 5, "disagree": 0, "too_close_to_tell": 5}}, "RPBE against r²SCAN+rVV10": {"on_each_member's_sign": {"agree": 5, "disagree": 0}, "on_each_pair's_order": {"agree": 6, "disagree": 0, "too_close_to_tell": 4}, "mean_difference": 0.454, "mean_absolute_difference_as_percent_of_the_mean_size": 31.8, "mean_absolute_difference_in_changes_between_members_as_percent_of_their_mean_size": 51.6}, "rev-vdW-DF2 against r²SCAN+rVV10": {"on_each_member's_sign": {"agree": 5, "disagree": 0}, "on_each_pair's_order": {"agree": 6, "disagree": 0, "too_close_to_tell": 4}, "mean_difference": 0.066, "mean_absolute_difference_as_percent_of_the_mean_size": 4.6, "mean_absolute_difference_in_changes_between_members_as_percent_of_their_mean_size": 12.9}}}, {"quantity": "the change of the work function, in eV", "methods_and_checks": [{"for": ["1.2 per nm², or 1/12 for each (1×1) cell of the unreconstructed face", "3.6 per nm², or 1/4 for each (1×1) cell of the unreconstructed face", "4.8 per nm², or 1/3 for each (1×1) cell of the unreconstructed face"], "about": "r²SCAN+rVV10, on the lowest structures that a search on learned potentials and DFT's relaxations found. A mean or a change counts from the starting surface. RPBE and rev-vdW-DF2 are single points on the r²SCAN+rVV10 structures and lattice, and of those only rev-vdW-DF2 has dispersion. The cell keeps the untreated lattice, so a modified layer can be strained. Energies have no zero-point, thermal or spin–orbit terms, and none is a barrier. Against measurements, r²SCAN+rVV10 overbound atoms on metals by a mean 12% of their bonds (28% for halogens), where RPBE erred by 5%, and its shifts of levels were off by 38%. Both missed our marks."}, {"for": ["7.3 per nm², or 1/2 for each (1×1) cell of the unreconstructed face", "10.9 per nm², or 3/4 for each (1×1) cell of the unreconstructed face"], "about": "r²SCAN+rVV10, on the lowest structures that a search on learned potentials and DFT's relaxations found. A mean or a change counts from the starting surface. RPBE and rev-vdW-DF2 are single points on the r²SCAN+rVV10 structures and lattice, and of those only rev-vdW-DF2 has dispersion. The cell keeps the untreated lattice, so a modified layer can be strained. Energies have no zero-point, thermal or spin–orbit terms, and none is a barrier. Against measurements, r²SCAN+rVV10 overbound atoms on metals by a mean 12% of their bonds (28% for halogens), where RPBE erred by 5%, and its shifts of levels were off by 38%. Both missed our marks. A rebuilt layer's shift of levels depends on the structure that its search ended in, which all the methods share. In 76 such layers a second search moved it by a mean 22% (0.24 eV) in r²SCAN+rVV10, and by up to 2 eV, with a change of sign. It moved 78 plain overlayers' shifts by a mean 4%, and seven of those by 0.05 to 0.5 eV."}], "members": [{"member": "1.2 per nm², or 1/12 for each (1×1) cell of the unreconstructed face", "r²SCAN+rVV10": 0.23, "RPBE": 0.24, "rev-vdW-DF2": 0.26}, {"member": "3.6 per nm², or 1/4 for each (1×1) cell of the unreconstructed face", "r²SCAN+rVV10": 0.45, "RPBE": 0.47, "rev-vdW-DF2": 0.52}, {"member": "4.8 per nm², or 1/3 for each (1×1) cell of the unreconstructed face", "r²SCAN+rVV10": 0.8, "RPBE": 0.77, "rev-vdW-DF2": 0.82}, {"member": "7.3 per nm², or 1/2 for each (1×1) cell of the unreconstructed face", "r²SCAN+rVV10": 1.2, "RPBE": 1.19, "rev-vdW-DF2": 1.18}, {"member": "10.9 per nm², or 3/4 for each (1×1) cell of the unreconstructed face", "note": "Its own record lists a doubt.", "r²SCAN+rVV10": 0.88, "RPBE": 0.88, "rev-vdW-DF2": 0.89}], "agreement": {"margin": 0.03, "all methods": {"on_each_member's_sign": {"agree": 5, "disagree": 0}, "on_each_pair's_order": {"agree": 10, "disagree": 0}}, "RPBE against r²SCAN+rVV10": {"on_each_member's_sign": {"agree": 5, "disagree": 0}, "on_each_pair's_order": {"agree": 10, "disagree": 0}, "mean_difference": -0.002, "mean_absolute_difference_as_percent_of_the_mean_size": 2.0, "mean_absolute_difference_in_changes_between_members_as_percent_of_their_mean_size": 5.1}, "rev-vdW-DF2 against r²SCAN+rVV10": {"on_each_member's_sign": {"agree": 5, "disagree": 0}, "on_each_pair's_order": {"agree": 10, "disagree": 0}, "mean_difference": 0.022, "mean_absolute_difference_as_percent_of_the_mean_size": 4.2, "mean_absolute_difference_in_changes_between_members_as_percent_of_their_mean_size": 8.4}}}, {"quantity": "the energy to take off Al(g), in eV", "methods_and_checks": ["r²SCAN+rVV10. Each value is one local removal from the lowest structure that a search found, with ligands from within 5 Å. What stays behind was only relaxed, so a value is an upper bound, and can jump by several eV between members with the atom that was within reach and how well its hole heals. All the methods share those structures, so their agreement doesn't make such a jump a trend in etching. None has been checked against a measurement. RPBE and rev-vdW-DF2 are single points on the r²SCAN+rVV10 structures and lattice, and of those only rev-vdW-DF2 has dispersion. The cell keeps the untreated lattice, so a modified layer can be strained. Energies have no zero-point, thermal or spin–orbit terms, and none is a barrier."], "members": [{"member": "1.2 per nm², or 1/12 for each (1×1) cell of the unreconstructed face", "note": "Bonds cut: 9 Al–Al and 1 Al–I.", "r²SCAN+rVV10": 4.11, "RPBE": 3.52, "rev-vdW-DF2": 3.63}, {"member": "3.6 per nm², or 1/4 for each (1×1) cell of the unreconstructed face", "note": "Bonds cut: 9 Al–Al and 1 Al–I.", "r²SCAN+rVV10": 4.06, "RPBE": 3.44, "rev-vdW-DF2": 3.56}], "agreement": {"margin": 0.03, "all methods": {"on_each_member's_sign": {"agree": 2, "disagree": 0}, "on_each_pair's_order": {"agree": 1, "disagree": 0}}, "RPBE against r²SCAN+rVV10": {"on_each_member's_sign": {"agree": 2, "disagree": 0}, "on_each_pair's_order": {"agree": 1, "disagree": 0}, "mean_difference": -0.605, "mean_absolute_difference_as_percent_of_the_mean_size": 14.8, "mean_absolute_difference_in_changes_between_members_as_percent_of_their_mean_size": 60.0}, "rev-vdW-DF2 against r²SCAN+rVV10": {"on_each_member's_sign": {"agree": 2, "disagree": 0}, "on_each_pair's_order": {"agree": 1, "disagree": 0}, "mean_difference": -0.49, "mean_absolute_difference_as_percent_of_the_mean_size": 12.0, "mean_absolute_difference_in_changes_between_members_as_percent_of_their_mean_size": 40.0}}}, {"quantity": "the energy to take off AlI(g), in eV", "methods_and_checks": ["r²SCAN+rVV10. Each value is one local removal from the lowest structure that a search found, with ligands from within 5 Å. What stays behind was only relaxed, so a value is an upper bound, and can jump by several eV between members with the atom that was within reach and how well its hole heals. All the methods share those structures, so their agreement doesn't make such a jump a trend in etching. None has been checked against a measurement. RPBE and rev-vdW-DF2 are single points on the r²SCAN+rVV10 structures and lattice, and of those only rev-vdW-DF2 has dispersion. The cell keeps the untreated lattice, so a modified layer can be strained. Energies have no zero-point, thermal or spin–orbit terms, and none is a barrier."], "members": [{"member": "1.2 per nm², or 1/12 for each (1×1) cell of the unreconstructed face", "note": "Bonds cut: 9 Al–Al and 1 Al–I. It had 1 of its 1 ligand already.", "r²SCAN+rVV10": 2.93, "RPBE": 1.98, "rev-vdW-DF2": 2.37}, {"member": "3.6 per nm², or 1/4 for each (1×1) cell of the unreconstructed face", "note": "Bonds cut: 9 Al–Al and 2 Al–I. It had none of its 1 ligand, and took 1 from other atoms.", "r²SCAN+rVV10": 2.93, "RPBE": 1.9, "rev-vdW-DF2": 2.35}, {"member": "4.8 per nm², or 1/3 for each (1×1) cell of the unreconstructed face", "note": "Bonds cut: 9 Al–Al and 2 Al–I. It had 1 of its 1 ligand already. With the rest in its lowest known form it would be 2.49 eV in r²SCAN+rVV10.", "r²SCAN+rVV10": 2.66, "RPBE": 1.56, "rev-vdW-DF2": 2.15}, {"member": "7.3 per nm², or 1/2 for each (1×1) cell of the unreconstructed face", "note": "Bonds cut: 3 Al–I. It had 1 of its 1 ligand already.", "r²SCAN+rVV10": 2.43, "RPBE": 2.15, "rev-vdW-DF2": 2.01}, {"member": "10.9 per nm², or 3/4 for each (1×1) cell of the unreconstructed face", "note": "Bonds cut: 1 Al–Al and 2 Al–I. It had 1 of its 1 ligand already. Its own record lists a doubt.", "r²SCAN+rVV10": 2.26, "RPBE": 1.27, "rev-vdW-DF2": 1.96}], "agreement": {"margin": 0.03, "all methods": {"on_each_member's_sign": {"agree": 5, "disagree": 0}, "on_each_pair's_order": {"agree": 6, "disagree": 3, "too_close_to_tell": 1}}, "RPBE against r²SCAN+rVV10": {"on_each_member's_sign": {"agree": 5, "disagree": 0}, "on_each_pair's_order": {"agree": 6, "disagree": 3, "too_close_to_tell": 1}, "mean_difference": -0.87, "mean_absolute_difference_as_percent_of_the_mean_size": 32.9, "mean_absolute_difference_in_changes_between_members_as_percent_of_their_mean_size": 93.5}, "rev-vdW-DF2 against r²SCAN+rVV10": {"on_each_member's_sign": {"agree": 5, "disagree": 0}, "on_each_pair's_order": {"agree": 9, "disagree": 0, "too_close_to_tell": 1}, "mean_difference": -0.474, "mean_absolute_difference_as_percent_of_the_mean_size": 17.9, "mean_absolute_difference_in_changes_between_members_as_percent_of_their_mean_size": 38.0}}}, {"quantity": "the energy to take off AlI₃(g), in eV", "methods_and_checks": ["r²SCAN+rVV10. Each value is one local removal from the lowest structure that a search found, with ligands from within 5 Å. What stays behind was only relaxed, so a value is an upper bound, and can jump by several eV between members with the atom that was within reach and how well its hole heals. All the methods share those structures, so their agreement doesn't make such a jump a trend in etching. None has been checked against a measurement. RPBE and rev-vdW-DF2 are single points on the r²SCAN+rVV10 structures and lattice, and of those only rev-vdW-DF2 has dispersion. The cell keeps the untreated lattice, so a modified layer can be strained. Energies have no zero-point, thermal or spin–orbit terms, and none is a barrier."], "members": [{"member": "3.6 per nm², or 1/4 for each (1×1) cell of the unreconstructed face", "note": "Bonds cut: 9 Al–Al and 6 Al–I. It had none of its 3 ligands, and took 3 from other atoms.", "r²SCAN+rVV10": 2.09, "RPBE": 0.84, "rev-vdW-DF2": 1.95}, {"member": "4.8 per nm², or 1/3 for each (1×1) cell of the unreconstructed face", "note": "Bonds cut: 6 Al–Al and 6 Al–I. It had 1 of its 3 ligands, and took 2 from other atoms. With the rest in its lowest known form it would be 1.78 eV in r²SCAN+rVV10.", "r²SCAN+rVV10": 2.03, "RPBE": 0.56, "rev-vdW-DF2": 1.88}, {"member": "7.3 per nm², or 1/2 for each (1×1) cell of the unreconstructed face", "note": "Bonds cut: 2 Al–I. It had 3 of its 3 ligands already.", "r²SCAN+rVV10": 1.21, "RPBE": 0.21, "rev-vdW-DF2": 1.18}, {"member": "10.9 per nm², or 3/4 for each (1×1) cell of the unreconstructed face", "note": "Bonds cut: 2 Al–I. It had 3 of its 3 ligands already. Its own record lists a doubt.", "r²SCAN+rVV10": 1.4, "RPBE": 0.28, "rev-vdW-DF2": 1.31}], "agreement": {"margin": 0.03, "all methods": {"on_each_member's_sign": {"agree": 4, "disagree": 0}, "on_each_pair's_order": {"agree": 6, "disagree": 0}}, "RPBE against r²SCAN+rVV10": {"on_each_member's_sign": {"agree": 4, "disagree": 0}, "on_each_pair's_order": {"agree": 6, "disagree": 0}, "mean_difference": -1.21, "mean_absolute_difference_as_percent_of_the_mean_size": 71.9, "mean_absolute_difference_in_changes_between_members_as_percent_of_their_mean_size": 47.1}, "rev-vdW-DF2 against r²SCAN+rVV10": {"on_each_member's_sign": {"agree": 4, "disagree": 0}, "on_each_pair's_order": {"agree": 6, "disagree": 0}, "mean_difference": -0.102, "mean_absolute_difference_as_percent_of_the_mean_size": 6.1, "mean_absolute_difference_in_changes_between_members_as_percent_of_their_mean_size": 12.5}}}, {"quantity": "the energy to take off AlI₂(g), in eV", "methods_and_checks": ["r²SCAN+rVV10. Each value is one local removal from the lowest structure that a search found, with ligands from within 5 Å. What stays behind was only relaxed, so a value is an upper bound, and can jump by several eV between members with the atom that was within reach and how well its hole heals. All the methods share those structures, so their agreement doesn't make such a jump a trend in etching. None has been checked against a measurement. RPBE and rev-vdW-DF2 are single points on the r²SCAN+rVV10 structures and lattice, and of those only rev-vdW-DF2 has dispersion. The cell keeps the untreated lattice, so a modified layer can be strained. Energies have no zero-point, thermal or spin–orbit terms, and none is a barrier."], "members": [{"member": "7.3 per nm², or 1/2 for each (1×1) cell of the unreconstructed face", "note": "Bonds cut: 2 Al–I. It had 2 of its 2 ligands already.", "r²SCAN+rVV10": 2.23, "RPBE": 1.48, "rev-vdW-DF2": 2.08}, {"member": "10.9 per nm², or 3/4 for each (1×1) cell of the unreconstructed face", "note": "Bonds cut: 2 Al–I. It had 2 of its 2 ligands already. Its own record lists a doubt.", "r²SCAN+rVV10": 2.4, "RPBE": 1.68, "rev-vdW-DF2": 2.27}], "agreement": {"margin": 0.03, "all methods": {"on_each_member's_sign": {"agree": 2, "disagree": 0}, "on_each_pair's_order": {"agree": 1, "disagree": 0}}, "RPBE against r²SCAN+rVV10": {"on_each_member's_sign": {"agree": 2, "disagree": 0}, "on_each_pair's_order": {"agree": 1, "disagree": 0}, "mean_difference": -0.735, "mean_absolute_difference_as_percent_of_the_mean_size": 31.7, "mean_absolute_difference_in_changes_between_members_as_percent_of_their_mean_size": 17.6}, "rev-vdW-DF2 against r²SCAN+rVV10": {"on_each_member's_sign": {"agree": 2, "disagree": 0}, "on_each_pair's_order": {"agree": 1, "disagree": 0}, "mean_difference": -0.14, "mean_absolute_difference_as_percent_of_the_mean_size": 6.0, "mean_absolute_difference_in_changes_between_members_as_percent_of_their_mean_size": 11.8}}}]}